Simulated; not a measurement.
{"formula": "Ba2MgAg7", "space_group": "P-4m2", "property": "relaxed structure and formation energy", "method": {"name": "r²SCAN", "program": "dft", "known_error": "On alloys and other crystals with few anions or none in our tests, it missed measured formation enthalpies by 0.05 eV per atom and volumes by 1.5% on average. Its competing phases and elements may have used any of our builds. Put on one zero, their energies agreed within 0.13 meV per atom in nine of ten, but about one magnetic run in fifty ended in another state."}, "notes": ["A learned potential took the relaxation's first steps, and DFT finished it. No distortion of lower symmetry was looked for, except any that an order of spins or orbitals brings, so the crystal may be unstable against one.", "The hull is built from a list of measured and predicted phases of these elements, in the same method. Most of those were relaxed by a learned potential and then loosely by DFT, which in a few left the potential's cell as it was.", "In our tests the cohesive energies of 22 transition metals missed by 0.4 eV per atom on average, and a compound carries its elements' errors in proportion.", "The states at the Fermi level are averaged over about 0.1 eV.", "A label such as Ag1 counts that element's sites, in the structure's order.", "The formation energy is relative to bcc Ba, hcp Mg and fcc Ag.", "Our list of phases has no other structure of this formula, so none was compared."], "values": {"formation_energy_eV_per_atom": -0.166, "energy_above_hull_meV_per_atom": 61, "cohesive_energy_eV_per_atom": 2.75, "band_gap_eV": 0.0, "states_at_fermi_level_per_eV_per_atom": 0.42, "unenhanced_sommerfeld_coefficient_mJ_per_K2_per_mol_of_atoms": 0.98, "density_g_per_cm3": 6.94, "volume_Å3_per_atom": 25.22, "magnetic_order": "none", "dimensions_of_bonding": 3, "is_polar": false, "nearest_neighbours_Å": {"Ag–Ag": 2.75, "Mg–Ag": 2.8, "Ba–Ag": 3.52}, "neighbours": {"Ba": "14 Ag at 3.52 to 3.84 Å and 2 Mg at 3.84 Å", "Mg": "8 Ag (4 at 2.80 and 4 at 3.28 Å) and 4 Ba at 3.84 Å [distorted cuboctahedron]", "Ag1": "4 Ag at 2.80 Å, 4 Mg at 3.28 Å and 4 Ba at 3.84 Å [distorted cuboctahedron]", "Ag2 and Ag3": "8 Ag (4 at 2.78 and 4 at 3.28 Å) and 4 Ba at 3.64 Å [distorted cuboctahedron]", "Ag4": "5 Ag (1 at 2.75 and 4 at 2.78 Å) and 4 Ba at 3.52 Å", "Ag5": "3 Ag (1 at 2.75 and 2 at 2.80 Å), 2 Mg at 2.80 Å and 4 Ba at 3.60 Å"}, "lowest_mixture_of_other_formulas": [{"formula": "BaAg2", "space_group": "P6/mmm", "share_of_atoms": 0.6, "formation_energy_eV_per_atom": -0.291, "structure_is_from": "the Materials Project"}, {"formula": "MgAg3", "space_group": "Cmcm", "share_of_atoms": 0.4, "formation_energy_eV_per_atom": -0.13, "structure_is_by_analogy": true}], "energy_above_that_mixture_meV_per_atom": 61}, "structure": {"cell": {"a": 4.641, "c": 11.711}, "sites": [["Ba", "2g", 0, 0.5, 0.2608], ["Mg", "1a", 0, 0, 0], ["Ag", "1b", 0.5, 0.5, 0], ["Ag", "1c", 0.5, 0.5, 0.5], ["Ag", "1d", 0, 0, 0.5], ["Ag", "2g", 0, 0.5, 0.6314], ["Ag", "2g", 0, 0.5, 0.8662]], "relaxed_in": "r²SCAN", "before_relaxation": {"source": "a calculated one from the Alexandria database", "space_group": "P-4m2", "cell": {"a": 4.654, "c": 11.983}, "sites": [["Ba", "2g", 0, 0.5, 0.2586], ["Mg", "1a", 0, 0, 0], ["Ag", "1b", 0.5, 0.5, 0], ["Ag", "1c", 0.5, 0.5, 0.5], ["Ag", "1d", 0, 0, 0.5], ["Ag", "2g", 0, 0.5, 0.6343], ["Ag", "2g", 0, 0.5, 0.866]]}}, "notes_on_the_results": {"notes": ["The BaAg₂ in the mixture lies 7 meV per atom below a measured form, which is in space group Imma (COD 2009180).", "No lower state came from starting with parallel spins."]}, "run_times": {"relaxation_and_ground_state": ["The learned potential PET-MAD, first guess at the structure, which DFT may not use (10 atoms): 17 s on 4 vCPUs (AMD EPYC).", "r²SCAN single point, 5 runs (10 atoms): from 14 s (128 k-points, spin-polarised, light settings) to 48 s (384 k-points) on 4 vCPUs, summing to 2.4 min.", "r²SCAN relaxation (10 atoms, 144 k-points, 6 steps): 53 s on 4 vCPUs (Intel Xeon).", "r²SCAN single point with band energies (10 atoms, 196 k-points, bands at 101 k-points): 56 s on 16 vCPUs (Intel Xeon).", "Together these used 29 vCPU-minutes."]}}